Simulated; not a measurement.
{"formula": "Si2ON2", "space_group": "Cmc2_1", "property": "point defect", "of": {"defect": "F on O's site"}, "method": {"name": "r²SCAN supercell at one k-point, searched from several starting structures in PBEsol, corrected for its size, and set against HSE06's band edges, with the energies of the states that are stable or nearly so from a larger supercell of 160 atoms", "program": "VASP 6.6.1, with our DFT code for the band edges and the permittivity, and pydefect 0.10.1 for the correction", "known_error": "Twenty donors' levels were 0.15 eV from measured ones on average, but the seven deeper than 0.1 eV were 0.4 off and the worst 1.4; formation energies were 0.5 eV off for Schottky and Frenkel pairs, nearly all in halides, and a like calculation of neutral oxygen vacancies was 0.8 eV off; those tests had no larger supercell."}, "notes": ["Charges from +1 to −3 were calculated, in a supercell of 80 atoms whose images lie 10.5 Å apart. There, at one mean-value k-point, away from Γ, VASP relaxed 16 defect structures with PBEsol, and then, with r²SCAN, the best at each charge that the defect held. A relaxation stops, often at its first step in the second functional, once it is predicted to gain under 4 meV more in the first or 8 meV in the second, and that gain is counted. One that runs out of steps may have up to 50 meV left. The size correction (after Kumagai and Oba) uses a static permittivity of 5.3 to 6.4 by axis.", "A charge more negative than −1 would be unusual for this defect, and isn't counted. Its last electrons may be trapped on the host's atoms beside it. Whether a charge more negative than −1 is stable isn't known, since that turns on an energy that this method can't give.", "The remaining notes are on the crystal's structure and ground state.", "The gap in r²SCAN is typically 20 to 30% too narrow, by our tests."], "caution": "Some of these results are doubtful; see the notes after them.", "structure": {"cell": {"a": 8.885, "b": 5.501, "c": 4.856}, "sites": [["Si", "8b", 0.1768, 0.1506, 0], ["O", "4a", 0, 0.2108, 0.0513], ["N", "8b", 0.2183, 0.1241, 0.6552]], "relaxed_in": "r²SCAN", "starting_structure": "a measured one from the Crystallography Open Database"}, "values": {"host_band_gap_eV": 6.61, "stable_charges": [1, -1], "further_charges_may_be_stable": true, "transition_levels": [{"charges": "+1/-1", "above_valence_band_eV": 3.9, "below_conduction_band_eV": 2.71}], "formation_energy_with_fermi_level_at_valence_band_top_eV": {"+1": -1.73, "0": 2.79, "-1": 6.08}, "formation_energy_with_fermi_level_in_mid_gap_eV": 1.58, "growth_for_these_energies": {"favours_the_defect": "most", "chemical_potentials_from_elements_at_0_K_eV": {"F": -4.31, "O": -4.66}, "in_equilibrium_with": ["elemental Si", "solid Si₃N₄ from the Materials Project", "solid SiNF from our own calculations"]}}, "ground_state": {"method": "r²SCAN", "program": "our DFT code", "energy_above_hull_meV_per_atom": 0, "magnetic_order": "none"}, "notes_on_the_results": {"notes": ["Aligned by the mean electrostatic potential, HSE06's valence-band top lies 0.71 eV below r²SCAN's, and its conduction-band bottom 0.27 eV above r²SCAN's, whose gap is 5.63 eV with the supercell's settings. Unless it is said below, a deep level stays put while those edges move, so its depth changes by that edge's shift.", "With r²SCAN, VASP also relaxed the states that are stable or nearly so in a larger supercell, of 160 atoms whose images lie 13.2 Å apart, and corrected them likewise. That changed their energies by −0.02 eV at +1, −0.01 eV at 0, −0.01 eV at −1 and −0.03 eV at −2. The results include those changes, while the structures, the relaxation that follows a capture and any other state's energy are the first cell's. Counting from the valence-band top, the first cell alone gave (+1/−1) at 3.90 eV; (−1/−2) at 6.42 eV. Not all of that is settled.", "The level (+1/−1) takes more than one electron at once (negative U), and there the charge 0 lies 0.61 eV higher.", "At a charge of +1, it has 2 Si at 1.79 Å, where O had 2 Si at 1.62 Å. At a charge of −1, it has 2 Si at 1.97 to 2.01 Å, where O had 2 Si at 1.62 Å, and lies 1.4 Å off the site. At a charge of −2, with one unpaired electron and 51% of the atoms' spin on two Si and one N, it has 1 Si at 1.79 Å, where O had 2 Si at 1.62 Å, and lies 1.6 Å off the site.", "At a charge of −3 it or the atoms near it can rearrange, but the best such structure that was found misses being stable by 0.34 eV where it comes nearest: it has 1 Si at 1.80 Å, where O had 2 Si at 1.62 Å, and lies 1.6 Å off the site, and one O atom has moved 1.1 Å away from the defect's site.", "The following capture's numbers are only for information, and aren't settled, since the energy of one of its two charges isn't. At a charge of −2 the defect can capture a hole from the valence-band top, which frees 6.40 eV. The atoms then move, by 2.4 amu^½ Å in mass-weighted distance, and give 0.84 eV to phonons, so the emission peaks at 5.56 eV. Of that relaxation, 0.28 eV is the correction for the cell's size, mostly for the ions' polarisation beyond it. The motion and its forces are only those within the cell. By the forces that set off that motion, the phonons' mean energy is 98 meV, and so the Huang–Rhys factor is 8.6. That makes the band 0.67 eV wide at half its height in the cold, and 0.69 eV at 300 K. The two states' parabolas cross 9.2 eV up, which is the classical barrier to capture without light. Any error in HSE06's gap passes into these energies.", "These numbers aren't settled, and are only for information. With the Fermi level at the valence-band top, the formation energy came out at 12.48 eV at a charge of −2 and 19.42 eV at −3. Counted from the valence-band top, the runs put the level (−1/−2) at 6.40 eV.", "F₂, N₂ and O₂ are taken as no richer than at 1000 K and 1 bar, and all else is at 0 K. With the Fermi level less than 1.73 eV above the valence-band top, or less than 0.53 eV below the conduction-band bottom, its energy is below zero, so it would form until it had pushed the Fermi level back.", "Only the nearest neighbours are listed, so longer bonds may be left out. HSE06 often makes so wide a gap too narrow, by a few tenths of an eV or, in the widest, by over 2 eV, so levels may lie further from one edge or both than is given, and one just inside the true gap may be missed. The edges' error also passes into the formation energies of charged states, and of those with a shallow or localised carrier."]}, "run_times": {"this_property": ["Our DFT code, r²SCAN single point (10 atoms, 72 k-points): 4 s on 4 vCPUs (AMD EPYC).", "Our DFT code, HSE06 single point with band energies (10 atoms, 60 k-points, bands at 2 k-points): 28 s on 16 vCPUs (AMD EPYC).", "Our DFT code, r²SCAN single point with band energies (10 atoms, 180 k-points, bands at 4 k-points): 5 s on 4 vCPUs (AMD EPYC).", "Our DFT code, r²SCAN DFPT Γ-point phonons, permittivity and Born charges with their ground state (10 atoms, 72 k-points, further k-points of its own for the field's response): 14 s on 16 vCPUs (AMD EPYC).", "pydefect, finite-size charge corrections, 22 runs: 2 to 3 s each on 4 vCPUs (Intel Xeon), summing to 45 s.", "Its runs, timed or not, include those on the perfect crystal, and any on an element, but not those behind its hull of competing phases."]}}